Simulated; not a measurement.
{"film": "amorphous In–Ga–Zn oxide (In:Ga:Zn = 3:2:1)", "defect": "one added H", "method": "Plane-wave PAW DFT in VASP 6.6.1, with the potentials In_d, Ga_d_GW, Zn, O and H, at 450 eV, in a periodic amorphous cell of about 72 metal atoms, made self-consistent at the one k-point (¼, ¼, ¼). Each run begins with a rough one in PBEsol, which in a charged cell gives a BRMIX warning, as it starts from neutral atoms. Every run is a single point at a structure that r²SCAN relaxed in our DFT code, in a cell that a learned potential had quenched. A defect's structure is a minimum from a search about one site. It needn't be the lowest there, nor its charge the stable one. The cell has one defect for about 100 O, and a uniform background cancels any charge. Its O are matched to the perfect film's by the least movement, which also names any vacant site, and a distance from the defect is from the nearest of that site and its H. The O K edge is the absorption of X-rays by one O's 1s electron, in the dipole approximation, as the mean of three polarisations. The cell is made self-consistent, without spin, with a whole 1s electron or half of one taken from that O and from the cell, in the meta-GGA r²SCAN or LAK. With that density held, the empty levels are found at four special k-points. A line's energy is its level, plus the cost in total energy of the whole hole in the same functional, plus one constant for each method, which puts crystalline ZnO's highest peak at 537.6 eV, the median of seven published spectra, which span 1.1 eV. Lines are Gaussians, 1 eV wide at half height, and there are no vibrations or excitations of a second electron. Everything is for 528 to 548 eV. The edge is where the cross-section first reaches 0.25 Mb, the mean energy is weighted by it, and a peak is a maximum that stands out by 3% of the highest. An initial-state shift is the depth of r²SCAN's 1s level with no hole, less the mean in the perfect cell. For that, the levels of the half of the atoms that lie furthest from the defect are aligned with the perfect cell's. The O is the hydroxyl's, or at a vacancy the one within 4 Å whose level the vacancy changes most, up or down. It's compared with the O at the same site of the perfect film. A film's spectrum would be the mean over all its O. The initial-state shifts aren't corrected for the charged defect's periodic images or background. In, Ga and Zn count as bonded to O within 2.65, 2.35 and 2.5 Å, and to H within 2.45, 2.2 and 2.25, and H to O within 1.3.", "film's_making": "The film is modelled by 8 cubic, periodic and stoichiometric cells of 174 atoms, with no surface and no hydrogen of their own. A learned potential cooled each from a melt, at 10 K/ps from 1,900 to 700 K, at no pressure. r²SCAN relaxed the cells to zero pressure, though a cube keeps a shear stress of about 1 GPa, and aged them: it put a vacancy (neutral, and +2) or a proton at each O, or a hydride beside each metal atom, relaxed, undid that and relaxed again, and kept any form that was over 0.04 eV lower with no O–O or metal–metal bond. A wider search can still find lower ones. A sputtered or ALD film isn't made so, and its structure may differ.", "known_errors": "At three sites in r²SCAN with a whole hole, a 3×3×3 mesh in place of the four k-points changed the cross-section by 1% on average, and moved the edge and peaks by at most 0.1 eV, though a faint peak can come or go. No larger cell was tried, and no second code has repeated a spectrum.", "lab_check": "Six measured peaks of crystalline β-Ga₂O₃, In₂O₃ and Mg(OH)₂ were compared with our nearest ones. On the scale that we had fixed beforehand, from the highest peaks of ZnO and MgO, r²SCAN's with a whole hole were 1.0 eV off on average, or 30% of the peaks' spacing, which misses our bar of 15%. That matched different peaks of MgO, so after seeing the spectra we set the scale here on ZnO alone. On it the miss is 0.5 eV (15%) with a whole hole in either functional, which is no fresh test. Half a hole does as well on the oxides, but gives no separate first peak in the hydroxide. The heights weren't checked, and we found no measured spectrum of a film like these or of a defect.", "series": "O K edges: added H atoms in amorphous In–Ga–Zn oxide (In:Ga:Zn = 3:2:1)", "cell": {"name": "cell 4, site 166", "atoms_with_no_defect": "In36 Ga24 Zn12 O102", "side_Å": 13.03, "film's_density_g/cm³": 6.15}, "charge": "+1", "hydrogen_is": "a hydroxyl", "atoms_within_4_Å_of_the_defect_or_described_below,_by_their_numbers_in_this_cell,_xyz_in_Å": "H 174: 0.00 0.00 0.00; O 134: 0.55 0.80 0.20; O 168: -0.49 -1.83 0.05; O 136: -2.20 0.72 0.13; Ga 39: 2.30 -0.01 0.53; In 14: -0.86 1.79 1.57; O 153: 1.34 -0.44 -2.25; In 22: 1.40 1.74 -1.77; O 166: 2.21 -1.79 0.48; In 0: -2.48 -1.50 -0.52; In 16: 0.57 -2.42 -1.61; O 115: -0.62 1.68 -2.42; O 132: -0.70 0.36 2.97; Ga 45: -2.21 1.94 -1.32; O 83: -1.45 -1.52 -2.50; O 101: 3.13 1.14 -0.62; O 107: 2.53 0.49 2.24; In 33: 0.52 -3.05 1.47; In 2: -0.32 -0.05 -3.57; O 140: -2.80 -1.88 1.89; O 89: 0.00 -2.07 3.28; In 4: 1.21 -0.32 3.69; Ga 46: -1.96 -0.94 3.32", "O": "atom 134", "is": "a hydroxyl's O", "neighbours_(and_how_many_O_each_metal_has)": "Ga at 1.95 Å (4 O), In at 2.20 Å (5 O), In at 2.35 Å (6 O); H at 0.990 Å", "from_the_defect_Å": 0.99, "in_the_perfect_film": "Ga at 1.85 Å (4 O), In at 2.05 Å (5 O), In at 2.12 Å (6 O)", "moved_from_there_Å": 0.35, "initial-state_shift_in_r²SCAN_eV": 1.39, "of_which_the_change_from_the_perfect_film_eV": 1.78, "absorption_in_the_perfect_film": {"cross-section_in_Mb_at_every_0.5_eV_from_528_eV": {"r²SCAN, whole hole": "0.00 0.00 0.00 0.00 0.00 0.01 0.05 0.13 0.28 0.48 0.68 0.83 0.88 0.84 0.78 0.73 0.70 0.68 0.65 0.63 0.74 0.87 0.87 0.81 0.75 0.63 0.51 0.49 0.49 0.44 0.41 0.37 0.32 0.28 0.26 0.26 0.29 0.31 0.30 0.30 0.31", "r²SCAN, half a hole": "0.00 0.00 0.00 0.00 0.01 0.04 0.09 0.16 0.28 0.44 0.60 0.74 0.78 0.72 0.79 0.91 0.90 0.80 0.68 0.69 0.82 0.94 1.01 1.07 0.99 0.79 0.70 0.71 0.67 0.62 0.53 0.45 0.39 0.34 0.32 0.34 0.36 0.35 0.34 0.35 0.36", "LAK, whole hole": "0.00 0.00 0.00 0.00 0.00 0.01 0.05 0.14 0.28 0.46 0.65 0.81 0.89 0.85 0.79 0.72 0.67 0.64 0.63 0.63 0.72 0.84 0.84 0.76 0.71 0.60 0.49 0.47 0.48 0.45 0.41 0.36 0.32 0.29 0.26 0.26 0.28 0.30 0.30 0.30 0.32"}, "peaks_in_eV_(and_Mb)": {"r²SCAN, whole hole": "534.0 (0.88), 538.7 (0.88)", "r²SCAN, half a hole": "533.8 (0.78), 535.7 (0.92), 539.6 (1.07)", "LAK, whole hole": "534.0 (0.89), 538.7 (0.85)"}, "edge_eV": {"r²SCAN, whole hole": 531.92, "r²SCAN, half a hole": 531.89, "LAK, whole hole": 531.92}, "mean_energy_eV": {"r²SCAN, whole hole": 538.54, "r²SCAN, half a hole": 538.91, "LAK, whole hole": 538.54}}, "absorption_with_the_defect": {"cross-section_in_Mb_at_every_0.5_eV_from_528_eV": {"r²SCAN, whole hole": "0.00 0.00 0.00 0.00 0.00 0.00 0.00 0.00 0.00 0.01 0.04 0.12 0.27 0.44 0.57 0.70 0.84 1.12 1.38 1.33 1.28 1.29 1.17 0.99 0.86 0.84 0.83 0.73 0.63 0.57 0.47 0.41 0.38 0.34 0.31 0.31 0.34 0.33 0.28 0.26 0.27", "r²SCAN, half a hole": "0.00 0.00 0.00 0.00 0.00 0.00 0.00 0.00 0.01 0.02 0.07 0.16 0.29 0.42 0.52 0.56 0.54 0.55 0.73 1.00 1.18 1.23 1.24 1.28 1.31 1.27 1.22 1.14 1.06 0.89 0.75 0.67 0.55 0.46 0.41 0.42 0.42 0.37 0.33 0.35 0.35", "LAK, whole hole": "0.00 0.00 0.00 0.00 0.00 0.00 0.00 0.00 0.00 0.01 0.03 0.10 0.24 0.39 0.52 0.68 0.87 1.17 1.42 1.33 1.25 1.26 1.13 0.96 0.82 0.77 0.79 0.73 0.63 0.58 0.49 0.41 0.38 0.35 0.32 0.31 0.33 0.34 0.29 0.26 0.26"}, "peaks_in_eV_(and_Mb)": {"r²SCAN, whole hole": "537.1 (1.40)", "r²SCAN, half a hole": "539.9 (1.31)", "LAK, whole hole": "537.1 (1.42)"}, "edge_eV": {"r²SCAN, whole hole": 533.93, "r²SCAN, half a hole": 533.86, "LAK, whole hole": 534.03}, "mean_energy_eV": {"r²SCAN, whole hole": 539.56, "r²SCAN, half a hole": 540.31, "LAK, whole hole": 539.6}}, "change_from_the_perfect_film_eV": {"edge": {"r²SCAN, whole hole": 2.01, "r²SCAN, half a hole": 1.97, "LAK, whole hole": 2.11}, "mean energy": {"r²SCAN, whole hole": 1.01, "r²SCAN, half a hole": 1.4, "LAK, whole hole": 1.06}}, "run_times": ["r²SCAN ground state, with core levels and field gradients, in VASP, 2 runs (174 to 175 atoms): 538 to 548 s each on 16 vCPUs (AMD EPYC).", "r²SCAN single point with a core hole, and its absorption at that density, in VASP, 2 runs (174 to 175 atoms): 2,645 to 2,916 s each on 16 vCPUs (AMD EPYC, Intel Xeon).", "r²SCAN single point with half a core hole, and its absorption at that density, in VASP, 2 runs (174 to 175 atoms): 2,742 to 5,358 s each on 16 vCPUs (AMD EPYC).", "LAK single point with a core hole, and its absorption at that density, in VASP, 2 runs (174 to 175 atoms): 3,041 to 5,017 s each on 16 vCPUs (AMD EPYC, Intel Xeon).", "LAK ground state, with core levels and field gradients, in VASP, 2 runs (174 to 175 atoms): 619 to 793 s each on 16 vCPUs (AMD EPYC)."]}